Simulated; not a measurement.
{"formula": "CsHI", "space_group": "Immm", "property": "relaxed structure and formation energy", "method": {"name": "r²SCAN+rVV10", "program": "dft"}, "notes": ["A learned potential took the relaxation's first steps, and DFT finished it. No distortion of lower symmetry was looked for, except any that an order of spins or orbitals brings, so the crystal may be unstable against one.", "The values with spin–orbit coupling rest on a further run, with no atom moved. All the others leave it out.", "The hull is built from a list of measured and predicted phases of these elements, in the same method. Most of those were relaxed by a learned potential and then loosely by DFT, which in a few left the potential's cell as it was.", "The formation energy leaves out zero-point energy, which matters with so much hydrogen.", "The formation energy is relative to bcc Cs, H₂ molecules and solid I₂.", "Our list of phases has no other structure of this formula, so none was compared.", "The gap in r²SCAN+rVV10 is typically 20 to 30% too narrow, by our tests.", "With spin–orbit coupling a gap in r²SCAN+rVV10 is usually too narrow, so it needn't be nearer the real one than the gap without."], "structure": {"cell": {"a": 5.229, "b": 5.495, "c": 17.496}, "sites": [["Cs", "4i", 0, 0, 0.3591], ["H", "4g", 0, 0.4317, 0], ["I", "4i", 0, 0, 0.143]], "relaxed_in": "r²SCAN+rVV10", "before_relaxation": {"source": "a calculated one from the Alexandria database", "space_group": "Immm", "cell": {"a": 5.334, "b": 5.508, "c": 18.983}, "sites": [["Cs", "4i", 0, 0, 0.3503], ["H", "4g", 0, 0.4314, 0], ["I", "4i", 0, 0, 0.1473]]}}, "values": {"formation_energy_eV_per_atom": -1.127, "energy_above_hull_meV_per_atom": 76, "cohesive_energy_eV_per_atom": 2.65, "band_gap_eV": 4.53, "gap_is_direct": false, "least_direct_gap_eV": 4.57, "density_g_per_cm3": 3.45, "volume_Å3_per_atom": 41.89, "magnetic_order": "none", "formation_energy_with_spin_orbit_eV_per_atom": -1.118, "band_gap_with_spin_orbit_eV": 4.25, "least_direct_gap_with_spin_orbit_eV": 4.28, "dimensions_of_bonding": 3, "is_polar": false, "nearest_neighbours_Å": {"H–H": 0.75, "H–I": 3.45, "Cs–H": 3.61}, "neighbours": {"Cs": "4 H at 3.61 Å and 5 I (1 at 3.78 and 4 at 3.79 Å)", "H": "1 H at 0.75 Å and 4 Cs at 3.61 Å", "I": "2 H at 3.45 Å and 5 Cs (1 at 3.78 and 4 at 3.79 Å)"}, "lowest_mixture_of_other_formulas": [{"formula": "CsI", "space_group": "Pm-3m", "share_of_atoms": 0.667, "formation_energy_eV_per_atom": -1.802, "structure_is_from": "the Materials Project"}, {"formula": "H2", "space_group": "I4/mmm", "share_of_atoms": 0.333, "formation_energy_eV_per_atom": -0.004, "structure_is_from": "the Materials Project"}], "energy_above_that_mixture_meV_per_atom": 76}, "notes_on_the_results": {"notes": ["The crystal's strongest bonds, judged by their lengths, formed layers before its relaxation, and now form a three-dimensional network. A bond that joins them, Cs–H, has shortened from 3.92 to 3.61 Å.", "No moments survive from a start with parallel spins.", "The band gap is indirect, from the zone-boundary point k = (0, 0, 1) to Γ. The least direct gap lies at Γ. Here k is in the reciprocal axes of the conventional cell."], "on_the_method": {"known_error": "On compounds with a large volume per atom in our tests, it missed measured formation enthalpies by 0.06 eV per atom and volumes by 1.7% on average. Its competing phases and elements may have used any of our builds. Put on one zero, their energies agreed within 0.13 meV per atom in nine of ten, but about one magnetic run in fifty ended in another state."}}, "run_times": {"relaxation_and_ground_state": ["The learned potential PET-MAD, first guess at the structure, which DFT may not use (6 atoms): 14 s on 4 vCPUs (AMD EPYC).", "r²SCAN+rVV10 single point, 2 runs (6 atoms): 7 s (24 k-points) and 16 s (36 k-points, spin-polarised) on 4 vCPUs (Intel Xeon).", "r²SCAN+rVV10 relaxation, 2 runs (6 atoms, 36 k-points): 13 s (2 steps) and 27 s (8 steps) on 4 vCPUs (Intel Xeon).", "r²SCAN+rVV10 relaxation (6 atoms, 147 k-points, 3 steps): 7 s on 16 vCPUs (Intel Xeon).", "r²SCAN+rVV10 single point with band energies, 2 runs (6 atoms, 36 k-points): 6 s (bands at 8 k-points) and 16 s (bands at 63 k-points) on 4 vCPUs (Intel Xeon).", "r²SCAN+rVV10+SOC single point with band energies (6 atoms, 24 k-points, bands at 9 k-points): 15 s on 4 vCPUs (Intel Xeon).", "r²SCAN+rVV10+SOC single point with band energies (6 atoms, 24 k-points, with a search for the band edges over many further k-points): 11 s on 16 vCPUs (Intel Xeon).", "Together these used 12 vCPU-minutes."]}}